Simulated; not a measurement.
{"formula": "C22H22N2O6", "space_group": "P-1", "property": "relaxed structure and formation energy", "method": {"name": "r²SCAN+rVV10", "program": "dft", "known_error": "On molecular and organic crystals with hydrogen in our tests, none with a Hubbard U, it put 14 formation energies 0.1 eV per atom below their measured enthalpies, and made volumes 5% too small, on average. Its competing phases and elements may have used any of our builds. Put on one zero, their energies agreed within 0.13 meV per atom in nine of ten, but about one magnetic run in fifty ended in another state."}, "notes": ["The hull is built from a list of measured and predicted phases of these elements, in the same method. Most of those were relaxed by a learned potential and then loosely by DFT, which in a few left the potential's cell as it was.", "The formation energy leaves out zero-point energy, which matters with so much hydrogen, and in our tests those of compounds rich in N–H bonds lay 0.06 to 0.19 eV per atom below their measured enthalpies.", "The cohesive energy is relative to free atoms, and not to free molecules.", "An organic compound can lie far above the hull and still keep, since its bonds change only over high barriers.", "The groups are judged by their atoms' distances, and leave out bonds to metals.", "A label such as C1 counts that element's sites, in the structure's order.", "The formation energy is relative to graphite, H₂ molecules, O₂ molecules and N₂ molecules.", "Our list of phases has no other structure of this formula, so none was compared.", "In a crystal of molecules, the gap in r²SCAN+rVV10 was typically 35 to 45% narrower than by G₀W₀ in our tests."], "values": {"formation_energy_eV_per_atom": -0.298, "energy_above_hull_meV_per_atom": 155, "cohesive_energy_eV_per_atom": 5.06, "band_gap_eV": 3.97, "gap_is_direct": false, "least_direct_gap_eV": 4.12, "density_g_per_cm3": 1.47, "volume_Å3_per_atom": 8.91, "magnetic_order": "none", "covalent_groups_of_non_metals_per_formula_unit": {"C18H14N2O2": 1, "C2H4O2": 2}, "dimensions_of_bonding": 0, "is_polar": false, "nearest_neighbours_Å": {"H–O": 1.0, "H–N": 1.03, "C–H": 1.08, "C–O": 1.22, "C–C": 1.39}, "neighbours": {"C1": "1 H at 1.09 Å, 1 N at 1.46 Å and 2 C at 1.51 and 1.61 Å", "C2 and C4": "3 C at 1.39 to 1.51 Å", "C3": "1 H at 1.09 Å and 3 C (1 at 1.50, 1 at 1.52 and 1 at 1.61 Å)", "C5, C6, C9 and C11": "1 H at 1.08 Å and 2 C at 1.39 Å (C–C–C 120°)", "C7": "3 H at 1.09 Å and 1 C at 1.50 Å", "C8": "1 O at 1.25 Å, 1 N at 1.33 Å (O–C–N 122°) and 1 C at 1.52 Å", "C10": "2 O at 1.22 and 1.33 Å (123° apart) and 1 C at 1.50 Å", "H1, H2, H3, H4, H5, H6, H7, H8 and H10": "1 C at 1.08 to 1.09 Å", "H9": "1 N at 1.03 Å, facing 1 O at 1.87 Å (N–H···O 171°)", "H11": "1 O at 1.00 Å, facing 1 O at 1.59 Å (O–H···O 176°)", "O1 and O2": "1 C at 1.22 to 1.25 Å", "O3": "1 H at 1.00 Å and 1 C at 1.33 Å", "N": "1 H at 1.03 Å and 2 C at 1.33 and 1.46 Å (C–N–C 121°)"}, "lowest_mixture_of_other_formulas": [{"formula": "C", "share_of_atoms": 0.404}, {"formula": "NH3·H2O", "space_group": "Pbca", "share_of_atoms": 0.269, "formation_energy_eV_per_atom": -0.675}, {"formula": "H2O", "space_group": "R-3", "share_of_atoms": 0.231, "formation_energy_eV_per_atom": -1.067, "structure_is_from": "the Materials Project"}, {"formula": "CH4", "space_group": "I-43m", "share_of_atoms": 0.096, "formation_energy_eV_per_atom": -0.258, "structure_is_from": "the Materials Project"}], "energy_above_that_mixture_meV_per_atom": 155}, "structure": {"cell": {"a": 6.95, "b": 7.599, "c": 9.012, "alpha": 94.22, "beta": 97.38, "gamma": 99.59}, "sites": [["C", "2i", 0.0266, 0.3154, 0.4223], ["C", "2i", 0.0574, 0.6261, 0.3227], ["C", "2i", 0.0791, 0.5493, 0.6758], ["C", "2i", 0.085, 0.7453, 0.4525], ["C", "2i", 0.1584, 0.67, 0.2036], ["C", "2i", 0.2119, 0.9087, 0.4624], ["C", "2i", 0.2221, 0.0974, 0.8776], ["C", "2i", 0.2606, 0.5145, 0.6093], ["C", "2i", 0.2861, 0.8338, 0.214], ["C", "2i", 0.2786, 0.2006, 0.0296], ["C", "2i", 0.3127, 0.9528, 0.3426], ["H", "2i", 0.0369, 0.2026, 0.344], ["H", "2i", 0.0634, 0.0547, 0.8537], ["H", "2i", 0.1249, 0.6163, 0.7891], ["H", "2i", 0.1384, 0.5764, 0.1039], ["H", "2i", 0.2319, 1.0012, 0.563], ["H", "2i", 0.2734, 0.1835, 0.7934], ["H", "2i", 0.2969, -0.018, 0.8729], ["H", "2i", 0.3638, 0.8671, 0.1204], ["H", "2i", 0.3414, 0.3887, 0.4283], ["H", "2i", 0.4117, 0.0805, 0.3499], ["H", "2i", 0.4939, 0.6952, 0.8267], ["O", "2i", 0.1631, 0.2489, 0.1076], ["O", "2i", 0.4305, 0.593, 0.6627], ["O", "2i", 0.4734, 0.2355, 0.0712], ["N", "2i", 0.227, 0.3955, 0.4886]], "relaxed_in": "r²SCAN+rVV10", "before_relaxation": {"source": "a measured one from the Crystallography Open Database", "space_group": "P-1", "cell": {"a": 7.102, "b": 7.909, "c": 9.35, "alpha": 97.37, "beta": 95.76, "gamma": 101.14}, "sites": [["C", "2i", 0.0268, 0.3213, 0.4207], ["C", "2i", 0.052, 0.6173, 0.3286], ["C", "2i", 0.0801, 0.5573, 0.6683], ["C", "2i", 0.081, 0.7379, 0.4559], ["C", "2i", 0.1447, 0.6596, 0.2113], ["C", "2i", 0.2025, 0.8984, 0.4641], ["C", "2i", 0.2283, 0.1, 0.8841], ["C", "2i", 0.2577, 0.5258, 0.6015], ["C", "2i", 0.2663, 0.8212, 0.2205], ["C", "2i", 0.2865, 0.2003, 0.0332], ["C", "2i", 0.2958, 0.9396, 0.3458], ["H", "2i", 0.0327, 0.2172, 0.3535], ["H", "2i", 0.0943, 0.0433, 0.8735], ["H", "2i", 0.1205, 0.6166, 0.7684], ["H", "2i", 0.1256, 0.5799, 0.1263], ["H", "2i", 0.2225, 0.9786, 0.5489], ["H", "2i", 0.2475, 0.178, 0.8137], ["H", "2i", 0.3058, 0.0139, 0.8688], ["H", "2i", 0.3285, 0.8498, 0.1413], ["H", "2i", 0.331, 0.381, 0.412], ["H", "2i", 0.3785, 0.0476, 0.3513], ["H", "2i", 0.488, 0.694, 0.825], ["O", "2i", 0.177, 0.2442, 0.1122], ["O", "2i", 0.4245, 0.6073, 0.6556], ["O", "2i", 0.4761, 0.23, 0.0747], ["N", "2i", 0.2251, 0.4072, 0.4824]]}}, "measured": ["Measured at an unlisted temperature: a = 7.102 Å, b = 7.909 Å, c = 9.350 Å, α = 97.37°, β = 95.76° and γ = 101.14° (Cao et al., CrystEngComm, 2011; COD 7205616). The relaxed volume is 8.6% smaller. In the measured cell, the relaxed fractional coordinates put every atom but H within 0.18 Å of its measured place, and every H within 0.36 Å. A measured place of H is often rough, above all where it was found with X-rays, which hardly see H and put it too near the atom that it is bonded to."], "notes_on_the_results": {"notes": ["DFT reaches this structure both by itself and after a learned potential has taken the relaxation's first steps. No distortion of lower symmetry was looked for, except any that an order of spins or orbitals brings, so the crystal may be unstable against one.", "Its volume ends 9% smaller than in the measured structure from which it began. The calculation leaves out thermal and zero-point expansion.", "The strongest bonds, judged by their lengths, form separate C₁₈H₁₄O₂N₂ and C₂H₄O₂ groups, and the shortest contact between those is H–O at 1.59 Å. Between atoms other than H it is O–O at 2.59 Å.", "No moments survive from a start with parallel spins.", "The band gap is indirect, from the zone-boundary point k = (0, 0.5, −0.5) to the zone-boundary point k = (0.5, −0.5, 0). The least direct gap lies at a point near k = (0.3, −0.46, 0.2). Here k is in the reciprocal axes of the conventional cell."]}, "run_times": {"relaxation_and_ground_state": ["The learned potential PET-MAD, first guess at the structure, which DFT may not use (52 atoms): 28 s on 4 vCPUs (Intel Xeon).", "r²SCAN+rVV10 single point, 2 runs (52 atoms, 24 k-points, spin-polarised): 9 to 18 s each on 16 vCPUs.", "r²SCAN+rVV10 relaxation, 5 runs (52 atoms): from 11 s (18 k-points, 8 steps) to 38 s (24 k-points, 14 steps) on 16 vCPUs, summing to 1.8 min.", "r²SCAN+rVV10 single point with band energies, 3 runs (52 atoms, 24 k-points): from 16 s (bands at 15 k-points) to 28 s (bands at 67 k-points) on 16 vCPUs (Intel Xeon), summing to 69 s.", "Together these used 57 vCPU-minutes."]}}